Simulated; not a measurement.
{"formula": "RbPbAsCl6", "space_group": "P312", "property": "refractive index and optical absorption", "method": {"name": "r²SCAN+rVV10 by independent particles, moved to HSE06's gap, without excitons, local fields, phonons or spin–orbit coupling", "program": "dft", "known_error": "In our tests on 54 crystals with direct gaps over 1.2 eV, it missed the refractive index measured below the gap by 3% on average, while Abbe numbers were about a quarter too high, and absorption near the edge was often only half the measured."}, "notes": ["If p, d or f levels of Pb form a band edge, spin–orbit coupling mixes them, which can brighten a weak or forbidden transition, though not one that parity forbids, and can shrink the spread between polarisations.", "The onsets share the error of HSE06's gap. In our tests on ten halides of Tl or Pb, HSE06 without spin–orbit coupling missed the measured gap by 0.3 eV on average, either way.", "In our tests on five halides of Tl or Pb, HSE06's gap with the coupling was 0.4 to 1.0 eV narrower than the measured one.", "The remaining notes are on the crystal's structure and ground state.", "Without spin–orbit coupling, the gap in r²SCAN+rVV10 of a halide of Tl or Pb is typically about 10% too narrow.", "With spin–orbit coupling a gap in r²SCAN+rVV10 is usually too narrow, so it needn't be nearer the real one than the gap without."], "caution": "Some of these results are doubtful; see the notes after them.", "values": {"refractive_index_at_long_wavelengths": 1.93, "electronic_permittivity": 3.73, "refractive_index_at_589_nm": 2.0, "refractive_index_at_589_nm_by_polarisation": {"across c": 2.02, "along c": 1.97}, "birefringence_at_long_wavelengths": 0.041, "birefringence_at_589_nm": 0.047, "abbe_number": 17, "onset_of_direct_absorption_at_1_per_μm_eV": 4.06, "onset_above_band_gap_eV": 0.11, "onset_of_direct_absorption_at_10_per_μm_eV": 4.29, "direct_absorption_at_589_nm_per_μm": 0, "efficiency_of_an_ideal_solar_cell_0.5_μm_thick_by_direct_absorption_percent": 0.0}, "structure": {"cell": {"a": 7.077, "c": 6.743}, "sites": [["Rb", "1a", 0, 0, 0], ["Pb", "1d", "1/3", "2/3", 0.5], ["As", "1f", "2/3", "1/3", 0.5], ["Cl", "6l", 0.3894, 0.0402, 0.721]], "relaxed_in": "r²SCAN+rVV10", "starting_structure": "a calculated one from the Alexandria database"}, "ground_state": {"method": "r²SCAN+rVV10", "program": "dft", "energy_above_hull_meV_per_atom": 103, "magnetic_order": "none"}, "notes_on_the_results": {"notes": ["Every transition is moved up by 0.59 eV, which makes the least direct gap 3.95 eV, as in HSE06. That is also its band gap.", "The transition across r²SCAN+rVV10's least direct gap, at A, is weak: its Kane energy 2|p|²/m is 0.51 eV, as a mean over polarisations (0.00 across c and 1.5 along c). The first transition at that point whose mean Kane energy is 1 eV or more lies 0.55 eV higher.", "Some polarisation reaches 1 per μm at 3.97 eV, and at 4.19 eV all of them do, a spread of 0.22 eV. By axis, it is first reached at 4.19 eV across c and 3.97 eV along c.", "Up to 11 eV, the mean ε₂, smoothed by 0.1 eV, has peaks of 6.0 at 4.8 eV, 11 at 6.4 eV and 1.1 at 8.8 eV.", "Spin–orbit coupling, which is left out, narrows the least direct gap by 0.22 eV, and may move the onsets by as much."]}, "run_times": {"this_property": ["HSE06 single point with band energies (9 atoms, 3×3×3 k-mesh, bands at 4 k-points): 17 s on 16 vCPUs (Intel Xeon).", "r²SCAN+rVV10 single point with independent-particle optics (9 atoms, 80 k-points, 91 bands, k·p interpolation between the k-points): 25 s on 4 vCPUs (Intel Xeon).", "r²SCAN+rVV10 single point with independent-particle optics (9 atoms, 80 k-points, 1 k-point for the optics, 22 empty bands): 20 s on 4 vCPUs (Intel Xeon).", "Together these used 7.5 vCPU-minutes."]}}